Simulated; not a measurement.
{"formula": "Ca2SiSe4", "space_group": "Pnma", "property": "point defect", "of": {"defect": "La on Ca's site", "site": ["Ca", "4c", 0.2275, 0.25, 0.4767]}, "method": {"name": "HSE06 supercell at one k-point, with the atoms held where r²SCAN+rVV10 left them after a search in PBEsol, and corrected for its size", "program": "VASP 6.6.1, with our DFT code for the band gap and the permittivities, and pydefect 0.10.1 for the correction"}, "notes": ["Charges from +1 to −3 were calculated, in a supercell of 56 atoms whose images lie 10.7 Å apart. There, at one mean-value k-point, away from Γ, VASP relaxed 24 defect structures with PBEsol, and then, with r²SCAN+rVV10, the best at each charge that the defect held. A relaxation stops, often at its first step in the second functional, once it is predicted to gain under 4 meV more in the first or 8 meV in the second, and that gain is counted. One that runs out of steps may have up to 50 meV left. The size correction (after Kumagai and Oba) uses a static permittivity of 7.8 to 8.6 by axis. Of two sites it is on the one that is lowest at a charge of +1, by 0.06 eV in PBEsol. Its other charges were started only there, and on another site its levels may differ.", "VASP then ran HSE06 on four of the defect's structures and on the perfect cell, with the atoms held. Those are the states that were stable in r²SCAN or might become so, with any other spin that lay lowest in PBEsol but that neither of the two could hold, and the hybrid hasn't tested any other charge. The valence-band top is the perfect cell's highest level, moved by r²SCAN's step from its k-point to the true top, and the gap of 3.5 eV is HSE06's by our DFT code.", "Where La has a partly filled d or f shell, its levels are less sure, since its structures and spins come from semilocal functionals, and a hybrid too can misplace such a shell.", "This La has its usual valence at a charge of +1, so at −1 the last electrons may be trapped on the host's atoms beside it. Only the nearest neighbours are listed, so longer bonds may be left out.", "The remaining notes are on the crystal's structure and ground state.", "The gap in r²SCAN+rVV10 is typically 20 to 30% too narrow, by our tests."], "caution": "Some of these results are doubtful; see the notes after them.", "values": {"host_band_gap_eV": 3.46, "stable_charges": null, "transition_levels": [{"charges": "+1/-1", "above_valence_band_eV": null, "below_conduction_band_eV": null}]}, "structure": {"cell": {"a": 14.038, "b": 8.527, "c": 6.521}, "sites": [["Ca", "4a", 0, 0, 0], ["Ca", "4c", 0.2275, 0.25, 0.4767], ["Si", "4c", 0.4074, 0.25, 0.9005], ["Se", "4c", 0.0586, 0.25, 0.7297], ["Se", "4c", 0.4085, 0.25, 0.2464], ["Se", "8d", 0.1702, 0.5399, 0.2606]], "relaxed_in": "r²SCAN+rVV10", "starting_structure": "a calculated one from the Materials Project"}, "ground_state": {"method": "r²SCAN+rVV10", "program": "our DFT code", "energy_above_hull_meV_per_atom": 8, "magnetic_order": "none"}, "notes_on_the_results": {"notes": ["As the Fermi level rises through the gap, the defect's charge seems to go from +1 to −1. (+1/−1) isn't settled: at a charge of 0, the search for a trapped electron found only one that has at most a quarter of its orbital on any one atom, and whose depth this method can't give. Such a carrier can still be a small polaron that one atom shares with its neighbours. By r²SCAN or r²SCAN+rVV10, with the self-interaction taken out, most that we examined had over two thirds of their orbital on seven atoms. Whatever that state's energy, the charges +1 and −1 cross 3.15 eV above the valence-band top and 0.30 eV below the conduction-band bottom, so the donor level is at least that deep. The charge of −1 may not be stable at all, since the state at a charge of 0 may lie lower.", "Counting from the valence-band top, the study from r²SCAN+rVV10's energies, in the same gap, has (+1/−1) unsettled at 3.04 eV. Not all of that study's levels are settled.", "At a charge of +1, it has 6 Se at 2.95 to 3.01 Å, where Ca had 6 Se at 2.89 to 2.96 Å. At a charge of −1, it has 6 Se at 2.77 to 3.06 Å, where Ca had 6 Se at 2.89 to 2.96 Å.", "HSE06 often makes so wide a gap too narrow, by a few tenths of an eV or, in the widest, by over 2 eV, so levels may lie further from one edge or both than is given, and one just inside the true gap may be missed.", "The remaining notes are on the crystal's structure and ground state.", "Learned potentials relaxed some other structures of this formula and put them higher, and DFT didn't calculate them, so one may still be lower."], "on_the_method": {"known_error": "Twenty donors' levels were 0.13 eV from measured ones on average, but the eight deeper than 0.1 eV were 0.3 off and the worst 1.2."}}, "run_times": {"this_property": ["Our DFT code, r²SCAN single point (28 atoms, 12 k-points): 21 s on 4 vCPUs (AMD EPYC).", "Our DFT code, r²SCAN single point (28 atoms, 48 k-points): 18 s on 16 vCPUs (AMD EPYC).", "Our DFT code, r²SCAN single point with band energies, 3 runs (28 atoms, 12 k-points): from 12 s (bands at 12 k-points) to 42 s (bands at 80 k-points) on 16 vCPUs (AMD EPYC), summing to 78 s.", "Our DFT code, HSE06 single point with band energies (28 atoms, 18 k-points, bands at 3 k-points): 4.7 min on 32 vCPUs (AMD EPYC).", "Our DFT code, r²SCAN single point with band energies (28 atoms, 30 k-points, bands at 4 k-points): 15 s on 16 vCPUs (AMD EPYC).", "Our DFT code, r²SCAN DFPT Γ-point phonons, permittivity and Born charges with their ground state (28 atoms, 24 k-points, further k-points of its own for the field's response): 3.1 min on 16 vCPUs (AMD EPYC).", "pydefect, finite-size charge corrections, 39 runs: 2 to 5 s each on 4 vCPUs (AMD EPYC), summing to 2.0 min.", "Its runs, timed or not, include those on the perfect crystal, and the semilocal search for the defect's structures."]}}